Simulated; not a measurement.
{"material": "amorphous Zn₆₆Hf₁₇Sn₁₇ oxide", "nominal_atomic_percent": {"Hf": 7.26, "O": 57.26, "Sn": 7.26, "Zn": 28.21}, "how_its_cells_were_made": "The learned potential PET-MAD-S 1.6 cooled 6 melts of about 99 atoms (starting temperature 2600 to 2900 K) at 56 to 170 K/ps, with its pressure corrected to DFT's, to 45% of their starting temperature, and then to 300 K in a few ps. VASP, in r²SCAN+rVV10 without spin, then relaxed each glass's atoms and volume at 0 K. Springs kept the hot anions from pairing. So fast a quench leaves more disorder than a real glass has, and the composition may really crystallise or unmix.", "cell": "Number 3 of 6. One cell's values scatter about the glass's.", "atoms_in_the_cell": {"Hf": 7, "O": 55, "Sn": 7, "Zn": 27}, "structure": {"method": "A learned potential's quench, last relaxed in r²SCAN+rVV10 by our DFT code.", "cubic_cell_side_angstrom": 10.382, "positions_angstrom": {"Hf": [[0.81, 3.04, 7.04], [8.93, 8.86, 9.35], [8.63, 3.71, 5.07], [3.36, 2.12, 8.63], [6.06, 8.79, 4.92], [5.93, 0.41, 7.32], [0.57, 1.4, 3.86]], "O": [[5.92, 6.77, 5.04], [7.48, 9.84, 6.07], [9.34, 2.58, 3.36], [10.26, 7.31, 9.18], [0.28, 0.57, 1.78], [7.21, 2.0, 6.66], [1.9, 2.22, 5.24], [0.26, 4.72, 8.16], [1.71, 3.06, 10.01], [8.52, 8.77, 0.92], [2.78, 8.63, 8.75], [9.56, 10.34, 4.15], [4.83, 2.22, 7.25], [7.92, 8.12, 4.1], [4.77, 0.42, 9.03], [4.6, 1.93, 2.19], [6.42, 4.55, 1.32], [5.28, 8.73, 6.98], [6.27, 7.23, 2.07], [8.04, 4.64, 6.79], [4.22, 8.65, 3.8], [7.81, 7.51, 8.22], [8.73, 5.22, 3.68], [5.28, 7.03, 9.85], [2.95, 6.37, 6.46], [2.61, 8.0, 1.34], [2.32, 0.19, 3.43], [7.33, 1.7, 1.31], [9.67, 3.1, 0.53], [4.39, 3.0, 10.2], [7.61, 10.34, 8.67], [0.44, 5.57, 1.45], [1.83, 5.84, 3.91], [8.11, 5.28, 9.73], [9.86, 9.56, 7.14], [1.54, 2.95, 2.68], [6.82, 3.06, 4.19], [2.09, 9.25, 5.98], [3.66, 4.67, 1.83], [2.66, 3.64, 7.54], [6.75, 2.53, 9.29], [0.26, 4.29, 5.52], [0.21, 9.98, 9.63], [2.57, 0.94, 0.33], [9.92, 2.01, 8.44], [2.62, 5.73, 9.84], [4.31, 3.98, 4.54], [9.87, 6.94, 6.23], [1.93, 1.13, 7.67], [0.32, 8.13, 3.69], [5.25, 5.23, 7.58], [6.46, 10.25, 3.39], [4.85, 0.46, 5.42], [5.24, 9.75, 0.96], [9.77, 1.97, 5.81]], "Sn": [[0.4, 1.47, 10.29], [9.37, 8.69, 5.34], [7.76, 3.49, 0.28], [8.78, 0.89, 7.2], [9.1, 5.98, 7.95], [5.62, 1.31, 0.35], [2.97, 2.8, 1.3]], "Zn": [[5.97, 7.01, 7.93], [1.31, 9.67, 7.9], [4.42, 0.29, 3.31], [4.48, 5.32, 0.16], [0.77, 4.83, 10.02], [6.92, 9.12, 1.9], [6.94, 6.41, 0.43], [10.17, 3.92, 2.24], [1.71, 7.45, 9.85], [2.23, 8.61, 4.13], [6.46, 3.69, 7.71], [7.18, 6.34, 3.61], [5.3, 2.5, 5.34], [2.89, 0.64, 5.78], [2.09, 9.9, 1.55], [2.37, 3.97, 4.29], [3.4, 8.18, 6.92], [7.61, 1.45, 3.25], [9.69, 9.31, 2.4], [2.28, 6.07, 2.0], [10.31, 6.28, 3.32], [4.38, 8.88, 9.79], [5.42, 3.86, 2.87], [4.6, 5.54, 5.65], [1.17, 6.07, 5.79], [3.3, 5.37, 8.09], [4.47, 7.89, 2.02]]}}, "density": {"method": "The volume that VASP's r²SCAN+rVV10 gave after the learned potential's quench.", "known_error": "It was 4% from the measured density (root mean square) in 45 oxide glasses and dense films.", "g_per_cm3": 7.01}, "thermal_conductivity": {"method": "Calculated by the harmonic theory of Allen and Feldman, in r²SCAN+rVV10 without spin, by our plane-wave PAW DFT code. That relaxed the cell's atoms again at its volume, to 0.003 eV/Å, and found its force constants by perturbation theory, at 500 eV and Γ. They were interpolated to 4×4×4 wavevectors, with the long-ranged forces of the Born charges. A mode's diffusivity sums its couplings to the others by the heat flux, and we gave that sum's delta function a Gaussian's standard deviation of 1 meV, which is four spacings of the lower half of the modes. The modes have Bose–Einstein statistics, and the structure is frozen at every temperature. Anharmonicity, the long free paths of sound waves, any electrons' heat and a film's interfaces are left out.", "known_error": "It usually reads low, and it failed its check on films. For about 55 bulk oxide glasses at room temperature, it gave a median 0.8 of the measured value, and 0.65 to 1.1 for eight in ten. About a quarter of those were measured as diffusivities, which we multiplied by our own heat capacities. For 19 oxide and nitride films the median was 0.8 too, but that range was 0.5 to 1.6, and it predicted the changes between one laboratory's films no better than assuming none. In–Zn and In–Ga–Zn oxides read 0.45 to 0.75, and no oxide of Hf or Zr could be checked. Other temperatures are nearly unchecked, and the cold values can be much lower still, as Si₃N₄'s was at 100 K.", "at_300_k_w_per_m_k": 0.84, "along_x_y_and_z_at_300_k_w_per_m_k": [0.877, 0.795, 0.848], "by_temperature_w_per_m_k": {"100 K": 0.452, "150 K": 0.603, "200 K": 0.711, "250 K": 0.787, "300 K": 0.84, "400 K": 0.904, "500 K": 0.939, "600 K": 0.959}}, "dielectric_response": {"method": "Perturbation theory in r²SCAN+rVV10 by our DFT code, on a shifted 2×2×2 mesh, with the ions' part from the harmonic modes at Γ. One soft mode can dominate that part in a cell.", "known_error": "These weren't themselves checked against measurements. In 356 oxide cells both constants were a median 2% above those of a method in VASP, whose static constant erred by about 25% against measured oxides. That one was 1.6 to 1.8 times too high for five of nine films with much La or Zr, and only 0.4 to 0.6 of the four highest measured constants, those of Nb₂O₅, SrTa₂O₆, LaLuO₃ and a bismuth borate.", "electronic_dielectric_constant": 4.41, "static_dielectric_constant": 16.2, "mean_born_charges_e": {"Hf": 4.9, "O": -2.22, "Sn": 4.07, "Zn": 2.19}}, "notes_on_the_results": {"remarks": ["1 of the 6 melts showed Bragg peaks at first, and ended amorphous only when cooled again, faster."]}, "run_times": ["r²SCAN+rVV10 relaxation, perturbation theory with a field and Allen–Feldman sums in our DFT code (96 atoms): 571 s on 16 vCPUs (AMD EPYC)."]}